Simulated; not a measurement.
{"formula": "BaPbCu2F8", "space_group": "I422", "property": "relaxed structure and formation energy", "method": {"name": "r²SCAN", "program": "dft", "known_error": "On oxides and halides in our tests, it missed measured formation enthalpies by 0.07 eV per atom and volumes by 1% on average. Its competing phases and elements may have used any of our builds. Put on one zero, their energies agreed within 0.13 meV per atom in nine of ten, but about one magnetic run in fifty ended in another state."}, "notes": ["A learned potential took the relaxation's first steps, and DFT finished it. No distortion of lower symmetry was looked for, except any that an order of spins or orbitals brings, so the crystal may be unstable against one.", "The values with spin–orbit coupling rest on a further run, with no atom moved and the spins started along c. All the others leave it out. In our tests on four compounds of Pb, formation energies lay 0.12 eV per atom below measured enthalpies on average without the coupling, and 0.03 below with it.", "The hull is built from a list of measured and predicted phases of these elements, in the same method. Most of those were relaxed by a learned potential and then loosely by DFT, which in a few left the potential's cell as it was.", "In our tests the cohesive energies of 22 transition metals missed by 0.4 eV per atom on average, and a compound carries its elements' errors in proportion.", "Without spin–orbit coupling, which lowers free atoms of Tl, Pb, Bi and Po, the cohesive energy is too high.", "Through its 8 F, Ba shares edges with 4 Pb, and corners with 8 Cu. Through its 8 F, Pb shares edges with 4 Ba, and corners with 8 Cu. Through its 4 F, Cu shares corners with 4 Ba and 4 Pb.", "The formation energy is relative to bcc Ba, fcc Pb, fcc Cu and F₂ molecules.", "Our list of phases has no other structure of this formula, so none was compared.", "Its gap is called direct or indirect in the zone of the magnetic cell, which is twice as large as the crystal's primitive cell and folds its bands.", "r²SCAN can choose the wrong magnetic order, or give one to a crystal that really has none."], "caution": "Some of these results are doubtful; see the notes after them.", "values": {"formation_energy_eV_per_atom": -2.611, "energy_above_hull_meV_per_atom": 14, "cohesive_energy_eV_per_atom": 4.25, "band_gap_eV": 2.34, "gap_is_direct": false, "least_direct_gap_eV": 2.41, "density_g_per_cm3": 5.57, "volume_Å3_per_atom": 15.5, "magnetic_order": "antiferromagnetic", "kind_of_order_is_decided_in_this_method": true, "net_moment_μB_per_formula_unit": 0.0, "formation_energy_with_spin_orbit_eV_per_atom": -2.578, "band_gap_with_spin_orbit_eV": 2.29, "dimensions_of_bonding": 3, "is_polar": false, "nearest_neighbours_Å": {"Cu–F": 1.89, "Pb–F": 2.55, "Ba–F": 2.65}, "neighbours": {"Ba": "8 F at 2.65 Å [BaF₈ square antiprism]", "Pb": "8 F at 2.55 Å [PbF₈ square antiprism]", "Cu": "4 F at 1.89 Å [CuF₄ square]", "F": "1 Cu at 1.89 Å, 1 Pb at 2.55 Å and 1 Ba at 2.65 Å"}, "shortest_distances_of_other_pairs_Å": {"Ba–Cu": 3.99, "Pb–Cu": 3.99}, "lowest_mixture_of_other_formulas": [{"formula": "Ba6Cu11F34", "space_group": "P-1", "share_of_atoms": 0.531, "formation_energy_eV_per_atom": -2.689, "structure_is_from": "the Materials Project"}, {"formula": "Pb2CuF6", "space_group": "P2_1/c", "share_of_atoms": 0.375, "formation_energy_eV_per_atom": -2.333, "structure_is_from": "our own calculations"}, {"formula": "Ba2CuF6", "space_group": "Cmce", "share_of_atoms": 0.094, "formation_energy_eV_per_atom": -3.434, "structure_is_from": "the Materials Project"}], "energy_above_that_mixture_meV_per_atom": 14}, "structure": {"cell": {"a": 5.857, "c": 10.842}, "sites": [["Ba", "2a", 0, 0, 0], ["Pb", "2b", 0, 0, 0.5], ["Cu", "4d", 0, 0.5, 0.25], ["F", "16k", 0.1555, 0.3285, 0.3711]], "relaxed_in": "r²SCAN", "before_relaxation": {"source": "a calculated one, made by putting other elements into a structure from the Materials Project or the Crystallography Open Database and relaxing it with the learned potential PET-OMat", "space_group": "I422", "cell": {"a": 5.965, "c": 10.908}, "sites": [["Ba", "2a", 0, 0, 0], ["Pb", "2b", 0, 0, 0.5], ["Cu", "4d", 0, 0.5, 0.25], ["F", "16k", 0.1546, 0.3292, 0.3723]]}}, "notes_on_the_results": {"notes": ["The lowest orders that were compared lie within 1 meV per magnetic atom of each other, so in this method the crystal would order only below about 10 K, if at all, unless other pairs of spins couple more strongly.", "Without a U, the gap in r²SCAN of a compound with moments on an open d shell can be several times too narrow."]}, "run_times": {"relaxation_and_ground_state": ["r²SCAN single point, 9 runs: from 8 s (12 atoms, 75 k-points, light settings) to 40 s (24 atoms, 32 k-points, spin-polarised, light settings) on 4 vCPUs (Intel Xeon), summing to 3.8 min.", "r²SCAN single point (24 atoms, 32 k-points, spin-polarised, light settings): 13 s on 16 vCPUs (Intel Xeon).", "r²SCAN relaxation, 3 runs (spin-polarised): from 12 s (12 atoms, 200 k-points, 2 steps) to 30 s (24 atoms, 100 k-points, 2 steps) on 16 vCPUs (Intel Xeon), summing to 59 s.", "r²SCAN single point with band energies, 3 runs (24 atoms, spin-polarised): from 22 s (16 k-points, bands at 12 k-points) to 54 s (100 k-points, bands at 43 k-points) on 16 vCPUs (Intel Xeon), summing to 2.1 min.", "r²SCAN+SOC single point with band energies (24 atoms, 16 k-points, bands at 12 k-points): 37 s on 16 vCPUs (Intel Xeon).", "Together these used 78 vCPU-minutes."]}}